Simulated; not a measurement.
{"formula": "C11H16O3", "space_group": "C222_1", "property": "Bader charges", "method": {"name": "r²SCAN+rVV10, with Bader's analysis of the density", "program": "our DFT code", "known_error": "In our tests on over 100 crystals, our DFT code's and VASP's mean charges of an element differed by 0.01 e in the median, and by about 0.3 e at most, in perchlorates, where our DFT code's match a calculation with all the electrons."}, "notes": ["Sites are numbered by element in the order of the structure's list, and are given only where an element's atoms differ by 0.05 e or more.", "A Bader charge is not an oxidation state: in a salt it's usually smaller, and in an alloy it also counts how the atoms share the space.", "Our own script averages the atoms' charges, and gives any maximum of the density on a bond between two like atoms of a non-metal or metalloid to those atoms.", "The remaining notes are on the crystal's structure and ground state.", "In a crystal of molecules, the gap in r²SCAN+rVV10 was typically 35 to 45% narrower than by G₀W₀ in our tests."], "structure": {"cell": {"a": 7.553, "b": 9.828, "c": 12.216}, "sites": [["C", "4a", 0.1599, 0, 0], ["C", "8c", 0.1235, 0.0779, 0.5034], ["C", "8c", 0.1397, 0.1467, 0.3915], ["C", "8c", 0.2097, 0.4125, 0.8233], ["C", "8c", 0.2412, 0.436, 0.1947], ["C", "8c", 0.248, 0.3621, 0.0852], ["H", "8c", 0.0152, 0.1323, 0.3467], ["H", "8c", 0.0825, 0.397, 0.8646], ["H", "8c", 0.1169, 0.3657, 0.0472], ["H", "8c", 0.1369, 0.392, 0.2455], ["H", "8c", 0.135, 0.0792, 0.7397], ["H", "8c", 0.1563, 0.2559, 0.4046], ["H", "8c", 0.2017, 0.3587, 0.7452], ["H", "8c", 0.2185, 0.2455, 0.5944], ["O", "4a", 0.3196, 0, 0], ["O", "8c", 0.0599, 0.1004, 0.9584]], "relaxed_in": "r²SCAN+rVV10", "starting_structure": "a measured one from the Crystallography Open Database"}, "values": {"mean_charges_e": {"C": 0.29, "H": 0.02, "O": -1.16}, "charges_of_unlike_sites_e": {"C1": 2.29, "C2": 0.39, "C3": 0.01, "C4": 0.02, "C5": 0.02, "C6": 0.02, "H1": -0.01, "H2": 0.02, "H3": 0.04, "H4": 0.01, "H5": 0.0, "H6": 0.04, "H7": 0.0, "H8": 0.02, "O1": -1.26, "O2": -1.11}, "mean_basin_volumes_Å3": {"C": 7.2, "H": 6.3, "O": 15.2}}, "ground_state": {"method": "r²SCAN+rVV10", "program": "our DFT code", "energy_above_hull_meV_per_atom": 104, "magnetic_order": "none"}, "notes_on_the_results": {"notes": ["The remaining notes are on the crystal's structure and ground state.", "Its volume ends 8% smaller than in the measured structure from which it began. The calculation leaves out thermal and zero-point expansion."]}, "run_times": {"this_property": ["Our DFT code, r²SCAN+rVV10 single point with Bader charges (60 atoms, 96 k-points): 24 s on 16 vCPUs (AMD EPYC)."]}}